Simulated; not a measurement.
{"formula": "Rb2Li2PaS4", "space_group": "C2/m", "property": "Bader charges", "method": {"name": "r²SCAN+rVV10, with Bader's analysis of the density", "program": "our DFT code", "known_error": "In our tests on over 100 crystals, our DFT code's and VASP's mean charges of an element differed by 0.01 e in the median, and by about 0.3 e at most, in perchlorates, where our DFT code's match a calculation with all the electrons."}, "notes": ["Sites are numbered by element in the order of the structure's list, and are given only where an element's atoms differ by 0.05 e or more.", "A Bader charge is not an oxidation state: in a salt it's usually smaller, and in an alloy it also counts how the atoms share the space.", "Our own script averages the atoms' charges, and gives any maximum of the density on a bond between two like atoms of a non-metal or metalloid to those atoms.", "The values leave out spin–orbit coupling.", "The remaining notes are on the crystal's structure and ground state.", "Few compounds of Pa have been made, so a missing competing phase is likelier than usual.", "A partly filled 5f shell has several states in r²SCAN, and a calculation can end in one that is up to 0.1 eV per atom above the lowest, with another gap and another ranking of the magnetic orders.", "r²SCAN puts the filled 5f levels of protactinium too high and the empty ones too low, so the real gap may be much wider than r²SCAN's.", "With spin–orbit coupling a gap in r²SCAN+rVV10 is usually too narrow, so it needn't be nearer the real one than the gap without.", "r²SCAN+rVV10 can choose the wrong magnetic order, or give one to a crystal that really has none."], "caution": "The crystal's structure or ground state is in some doubt; see the notes after the results.", "structure": {"cell": {"a": 14.936, "b": 4.134, "c": 7.629, "beta": 109.72}, "sites": [["Rb", "4i", 0.139, 0, 0.5636], ["Li", "4i", 0.3176, 0, 0.0123], ["Pa", "2a", 0, 0, 0], ["S", "4i", 0.1937, 0, 0.1592], ["S", "4i", 0.4819, 0, 0.2278]], "relaxed_in": "r²SCAN+rVV10", "starting_structure": "a calculated one from the Alexandria database"}, "values": {"mean_charges_e": {"Rb": 0.81, "Li": 0.87, "Pa": 2.22, "S": -1.39}, "charges_of_unlike_sites_e": {"S1": -1.47, "S2": -1.32}, "mean_basin_volumes_Å3": {"Rb": 28.0, "Li": 3.5, "Pa": 20.3, "S": 34.6}}, "ground_state": {"method": "r²SCAN+rVV10", "program": "our DFT code", "energy_above_hull_meV_per_atom": 0, "magnetic_order": "antiferromagnetic"}, "notes_on_the_results": {"notes": ["The remaining notes are on the crystal's structure and ground state.", "The ground state's moments on protactinium are the spins alone, without the orbital moments that spin–orbit coupling brings. The real moments on protactinium, and their order, may be quite different, or they may vanish."]}, "run_times": {"this_property": ["Our DFT code, r²SCAN+rVV10 single point with Bader charges (18 atoms, 112 k-points, spin-polarised): 79 s on 16 vCPUs (Intel Xeon)."]}}